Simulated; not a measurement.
{"material": "amorphous Si₆₂Al₃₈ oxynitride with 6% N", "family": "silicate glasses and oxynitrides", "design": {"base": "Si", "second": "Al", "second_percent": 38, "third": null, "third_percent": 0, "fourth": null, "fourth_percent": 0, "nitrogen": 6}, "nominal_atomic_percent": {"Al": 13.78, "N": 3.82, "O": 59.91, "Si": 22.49}, "method": "The learned potential PET-MAD-S 1.6 cooled 6 melts of about 102 atoms (starting temperature 3800 to 4300 K) at 84 to 94 K/ps, with its pressure corrected to DFT's, to 45% of their starting temperature, and then to 300 K in a few ps. r²SCAN+rVV10 then relaxed each glass's atoms and volume at 0 K. Springs kept the hot anions from pairing. So fast a quench leaves more disorder than a real glass has, and the composition may really crystallise or unmix. VASP then calculated the cells in r²SCAN+rVV10 at one k-point, without spin. A cell counts as relaxed if no force is over 0.15 eV/Å. A learned potential proposes how the ions follow a strain or a field, and directions in which it slides are pinned. That can leave one cell's modulus a fifth too high. The moduli are Voigt's averages, an upper bound. Neighbours are counted within 1.32 times the cation's usual distance to its three nearest anions, and their means are over the cations. The mean bond length averages each kind of bond's median. The formation energy is from the elements' crystals and molecules, whose runs had their own cutoff and k-meshes, with no correction. The electrons' responses are plain r²SCAN's. The spectrum is of independent electrons on a finer mesh, with the empty bands raised by HSE06's shift. Tauc's line is fitted where α is 30,000 to 200,000 per cm, and no gap is given where it ends well below the cells' lowest transitions. The index is at 633 nm, from ε∞ in a finite field, with that spectrum's dispersion.", "check_against_measurements": {"summary": "Against measurements on dense films and bulk glasses of oxides and oxynitrides, this method's mean error, and its root-mean-square error in a change, were: density 1% low and 5% (45 cases); Young's modulus 18% low and 21% (29 cases); index 1% high and 3% (34 cases); dielectric constant κ 3% low and 37% (76 cases); Tauc gap 13% low and 23% (31 cases, and 1 with no value). Over amorphous materials of all sorts, they were 1% high and 2% for 50 bond lengths, and 1% high and 13% for 53 coordination numbers. No formation energy or thermal conductivity was compared.", "properties": {"density": {"bar": "met", "least_change_taken_as_resolved": "12%"}, "Young's modulus": {"bar": "missed, with an error in a change of 21% (23% among films), against a bar of 11% and 64% for predicting no change", "least_change_taken_as_resolved": "26%"}, "refractive index": {"bar": "missed, with an error in a change of 4.1% among films, against a bar of 3.5% and 19% for predicting no change", "least_change_taken_as_resolved": "7%"}, "dielectric constant κ": {"bar": "missed, with an error in a change of 37% (45% among films), against a bar of 15% and 90% for predicting no change", "least_change_taken_as_resolved": "57%"}, "Tauc gap": {"bar": "missed, with an error in a change of 23%, against a bar of 9% and 39% for predicting no change", "least_change_taken_as_resolved": "26%"}, "mean bond length": {"bar": "missed, with an error in a change of 2.7% among films, against a bar of 2% and 22% for predicting no change", "least_change_taken_as_resolved": "4%"}, "mean coordination number": {"bar": "missed, with an error in a change of 13% (15% among films), against a bar of 10% and 69% for predicting no change", "least_change_taken_as_resolved": "17%"}}}, "density_g_per_cm3": {"mean": 2.469, "standard_error": 0.045, "cells": 6}, "youngs_modulus_gpa": {"mean": 85.484, "standard_error": 5.445, "cells": 6}, "refractive_index": {"mean": 1.556, "standard_error": 0.012, "cells": 4}, "static_dielectric_constant": {"mean": 5.308, "standard_error": 0.278, "cells": 4}, "tauc_gap_ev": {"mean": 5.955, "standard_error": 0.11, "cells": 4}, "mean_coordination": {"mean": 4.036, "standard_error": 0.023, "cells": 6}, "mean_bond_length_angstrom": {"mean": 1.688, "standard_error": 0.005, "cells": 6}, "formation_energy_ev_per_atom": {"mean": -2.869, "standard_error": 0.005, "cells": 6}, "reuss_lower_bound_on_youngs_modulus_gpa": 77.06, "neighbours": {"Al": {"N": {"number": 0.202, "median_distance_angstrom": 1.843}, "O": {"number": 3.905, "median_distance_angstrom": 1.774}}, "N": {"Al": {"number": 0.708, "median_distance_angstrom": 1.843}, "Si": {"number": 2.292, "median_distance_angstrom": 1.721}}, "O": {"Al": {"number": 0.896, "median_distance_angstrom": 1.774}, "Si": {"number": 1.355, "median_distance_angstrom": 1.622}}, "Si": {"N": {"number": 0.399, "median_distance_angstrom": 1.721}, "O": {"number": 3.594, "median_distance_angstrom": 1.622}}}, "spectrum": {"note": "Near and below the gap it includes the defect states that so fast a quench leaves.", "photon_energy_ev": [5.0, 5.5, 6.0, 6.5, 7.0, 7.5, 8.0, 8.5, 9.0], "epsilon_2": [0.003, 0.006, 0.013, 0.053, 0.13, 0.276, 0.405, 0.584, 0.825]}, "notes_on_the_results": {"remarks": ["HSE06's highest filled and lowest empty levels at Γ, which may be a defect's, lie 4.53, 5.26, 5.11, 5.47 eV apart in the cells. It puts the six levels on each side of the gap 1.08 eV further apart, on average, than r²SCAN does.", "Tauc's line is fitted to the cells' mean r²SCAN spectrum of independent electrons, raised by that much, where α is 30,000 to 200,000 cm⁻¹. α first reaches 10,000 cm⁻¹ at 6.50 eV and 100,000 cm⁻¹ at 8.10 eV.", "The cells' own indices are 1.570, 1.551, 1.579, 1.525, and those cells' mean density is 2.505 g/cm³."]}, "run_times": ["melt and quench on the learned potential PET-MAD-S 1.6 (with VASP's single points, to correct its pressure), 6 runs (102 atoms): 4,961 to 6,926 s each on 4 vCPUs (AMD EPYC).", "r²SCAN+rVV10 relaxation in VASP, 6 runs (102 atoms): 308 to 560 s each on 16 vCPUs (AMD EPYC).", "r²SCAN response to a field in VASP, 4 runs (102 atoms): 523 to 1,466 s each on 16 vCPUs (AMD EPYC, Intel Xeon).", "r²SCAN response to a field in VASP (again, by damped steps, as the Born charges had missed their sum rule), 4 runs (102 atoms): 1,417 to 3,147 s each on 16 vCPUs (AMD EPYC).", "r²SCAN+rVV10 force constants in VASP, 4 runs (102 atoms): 395 to 1,579 s each on 16 vCPUs (AMD EPYC, Intel Xeon).", "r²SCAN+rVV10 elastic constants in VASP, 6 runs (102 atoms): 931 to 1,757 s each on 16 vCPUs (AMD EPYC, Intel Xeon).", "HSE06 levels in VASP, 4 runs (102 atoms): 133 to 199 s each on 16 vCPUs (AMD EPYC).", "r²SCAN optical spectrum in VASP, 4 runs (102 atoms): 485 to 870 s each on 16 vCPUs (AMD EPYC)."]}